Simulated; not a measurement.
{"formula": "CsSrI3", "space_group": "Cmcm", "property": "band gap", "method": {"name": "HSE06, without phonons or spin–orbit coupling, but for the values that name the coupling", "program": "dft"}, "notes": ["The change that spin–orbit coupling makes to the gap is from HSE06 made self-consistent with it.", "Coordinates of k are in the reciprocal axes of the conventional cell."], "caution": "The crystal's structure or ground state is in some doubt; see the notes after the results.", "values": {"band_gap_eV": 4.77, "gap_type": "indirect", "valence_top_at": "Γ", "conduction_bottom_at": "zone-boundary point k = (0, 1, 0)", "least_direct_gap_eV": 4.91, "least_direct_gap_at": "zone-boundary point k = (0, 1, 0)", "band_gap_with_spin_orbit_eV": 4.43, "least_direct_gap_with_spin_orbit_eV": 4.63}, "structure": {"cell": {"a": 4.803, "b": 15.603, "c": 12.407}, "sites": [["Cs", "4c", 0, 0.2512, 0.25], ["Sr", "4a", 0, 0, 0], ["I", "4c", 0, 0.9424, 0.25], ["I", "8f", 0, 0.3608, 0.5462]], "relaxed_in": "r²SCAN+rVV10", "starting_structure": "a calculated one from the Materials Project"}, "ground_state": {"method": "r²SCAN+rVV10", "program": "dft", "energy_above_hull_meV_per_atom": 0, "band_gap_eV": 4.18, "band_gap_with_spin_orbit_eV": 3.87, "magnetic_order": "none"}, "notes_on_the_results": {"notes": ["The remaining notes are on the crystal's structure and ground state.", "Learned potentials relaxed some other structures of this formula and put them higher, and DFT didn't calculate them, so one may still be lower."], "on_the_method": {"known_error": "In our tests on ten ionic halides to which it gave 4 to 6 eV, HSE06 was 1.1 to 2.6 eV narrower than the measured band gap."}}, "run_times": {"this_property": ["HSE06 single point with band energies (10 atoms, 12 k-points, bands at 3 k-points): 14 s on 16 vCPUs (AMD EPYC).", "HSE06 single point (10 atoms, 12 k-points): 7 s on 16 vCPUs (AMD EPYC).", "HSE06+SOC single point (10 atoms, 12 k-points): 58 s on 16 vCPUs (AMD EPYC).", "Together these used 21 vCPU-minutes."]}}